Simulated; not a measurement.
{"formula": "YV4Fe8", "space_group": "I4/mmm", "property": "plasma frequency and Fermi velocity", "method": {"name": "r²SCAN", "program": "The DFT code and BoltzTraP2 26.3.1", "known_error": "In our tests on 28 metals, its plasma frequencies missed the measured ones by 13% in the median and were mostly too high, most of all in the magnets Fe and FeSn, at 1.7 and 2.6 times the measured."}, "notes": ["BoltzTraP2 interpolated the bands from 351 irreducible k-points. The sums over the Fermi surface are at 300 K, without spin–orbit coupling. The plasma frequency is Drude's, unscreened. All electrons are taken to have one mean free path λ, which isn't calculated. Correlations that make electrons heavier are left out.", "These are the figures of the magnetic order that is given, and can change much with that order.", "The remaining notes are on the crystal's structure and ground state.", "r²SCAN puts the magnetic metals Cr, Fe and Co too low in energy beside many of their compounds, so one that has been made can seem unstable, most of all where that element is among its competing phases.", "r²SCAN can give a metal moments that are too large, or that the real one lacks, and can choose the wrong order."], "structure": {"cell": {"a": 8.616, "c": 4.747}, "sites": [["Y", "2a", 0, 0, 0], ["V", "8i", 0.3583, 0, 0], ["Fe", "8f", 0.25, 0.25, 0.25], ["Fe", "8j", 0.2727, 0.5, 0]], "relaxed_in": "r²SCAN", "starting_structure": "a guess, made by putting other elements into another crystal's structure, and relaxing or resizing it with learned potentials"}, "values": {"plasma_frequency_eV": 2.47, "rms_fermi_velocity_1e5_m_per_s": 2.48, "resistivity_times_mean_free_path_1e-16_ohm_m2": 22.0, "lowest_plasma_frequency_eV": 2.27, "highest_plasma_frequency_eV": 2.82, "resistivity_times_mean_free_path_along_best_axis_1e-16_ohm_m2": 18.0, "resistivity_times_mean_free_path_along_worst_axis_1e-16_ohm_m2": 24.8, "spin_polarisation_of_current_percent": 55}, "ground_state": {"method": "r²SCAN", "program": "dft", "energy_above_hull_meV_per_atom": 79, "magnetic_order": "ferrimagnetic"}, "notes_on_the_results": {"notes": ["The plasma frequency is 2.27 eV in the ab plane and 2.82 along c, with a root mean square of 2.47.", "The resistivity times λ is 24.8 × 10⁻¹⁶ Ω m² in the ab plane and 18.0 along c, with a harmonic mean of 22.0.", "The mean plasma frequency is 2.17 eV for the majority spin and 1.17 eV for the minority spin, which add in squares. In these sums the two spins have 0.39 and 0.12 states per eV and atom, with root-mean-square velocities of 2.49 and 2.45 × 10⁵ m/s. With one relaxation time, the current's spin polarisation is 55%, in favour of the majority spin."]}, "run_times": {"this_property": ["r²SCAN single point with band energies, 5 runs (13 atoms, 648 k-points, spin-polarised): from 29 s (bands at 60 k-points) to 1.8 min (bands at 320 k-points) on 16 vCPUs (Intel Xeon), summing to 6.0 min.", "BoltzTraP2, band interpolation and Boltzmann transport, 3 runs (13 atoms, 17 bands): from 6 s (60 irreducible k-points) to 6 s (351 irreducible k-points) on 4 vCPUs (AMD EPYC), summing to 18 s.", "Together these used 98 vCPU-minutes."]}}